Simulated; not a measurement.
{"material": "amorphous SiO₂/largely crystalline HfO₂ with an oxide layer of 50% C and 50% Y", "family": "dipole layers between amorphous silica and largely crystalline hafnia", "design": {"dopant": "Y", "codopant": "C", "share": 50}, "added_cations_1e14_per_cm2": {"C": 3.63, "Y": 3.63}, "method": "Learned potentials made this structure. NEP89 quenched the two films, and PET-MAD relaxed them, and then, with every mass set to 25 u, melted the middle of the stack at 5000 K, held it at 3200 K for 4.5 ps, cooled it to 1400 K in 9 ps and then to 100 K, and relaxed it. r²SCAN at 500 eV (PAW, Γ point, dipole correction) then relaxed it for up to 12 steps, towards 0.12 eV/Å. Atoms tagged 0 stayed where the potentials put them, and those tagged 2 moved as one body. The undoped stacks' and crystalline oxides' values were calculated beforehand in the DFT code, with the same PAW files. A threshold shift is the vacuum step of a blank, which is the same stack with a layer of HfO₂, less this stack's. In trials with C alone, no chain of bonds joined the silica to the hafnia in 12 of 16 cells. The shift of such a cell is that of two separate faces with the oxide between them, and not of a bonded gate stack. About half of the carbon was free CO₂.", "check_against_measurements": "This method missed its check: for six elements, differences between mean shifts were 0.32 V off, where 0.25 was allowed and predicting no change gives 0.44. That supports a large change's direction, and not its size. The other quantities are unchecked. No measured shift was compared for C. Measured with Y alone, in other stacks: −0.14 V for 0.1 nm of its oxide, and −0.22 V for 0.7 nm (Zheng et al., IEEE Transactions on Electron Devices, 2022).", "limits": "There is no silicon channel, gate metal or fixed charge, and the layer was put at the interface by hand. The potentials have no explicit long-range electrostatics. PET-MAD's energies favour large dipoles more than r²SCAN's do, so it probably exaggerates differences between layers. The slab's free faces can set its gap. The melt's height is fixed by an assumed volume for each oxide, which the added thickness mostly repeats.", "note": "This is one small glass. Its step scatters from glass to glass by 0.6 to 1.2 V, depending on the layer, so only the mean of many is a prediction. A state's shares are as the DFT code divides it among the atoms, and another division would give other shares.", "zero_of_the_shifts": "The blank only adds HfO₂ to HfO₂, which should shift nothing, yet its vacuum step lies 0.26 ± 0.05 V from that of the stack with no layer, for an unknown cause. So the zero of these shifts is unsure by about that much, and those from the blank were mostly more negative than the measured ones.", "threshold_shift_of_all_cells_V": {"mean": -0.481, "standard_error": 0.088, "cells": 124, "mean_from_the_stack_with_no_layer": -0.215}, "r2SCAN": {"vacuum_step_hafnia_less_silica_eV": -0.325, "slab_gap_eV": 4.244, "highest_filled_state_shares": {"O": 0.95, "Si": 0.0, "Hf": 0.05, "C": 0.0, "Y": 0.0}, "lowest_empty_state_shares": {"O": 0.55, "Si": 0.06, "Hf": 0.09, "C": 0.03, "Y": 0.27}, "threshold_shift_V": -1.377, "largest_force_left_eV_per_angstrom": 1.135, "dopants": {"C": {"effective_coordination_number": 2.24, "oxygen_bond_angstrom": 1.195, "share_of_its_oxygens_on_Si": 0.0, "share_of_its_oxygens_on_Hf": 0.11}, "Y": {"effective_coordination_number": 5.36, "oxygen_bond_angstrom": 2.263, "share_of_its_oxygens_on_Si": 0.28, "share_of_its_oxygens_on_Hf": 0.44}}, "Si_O_Si_bridges": 46, "oxygens_on_one_Si": 4, "O_O_bonds": 0}, "structure_from_the_learned_potentials": {"cell_angstrom": [10.5, 10.5, 30.0], "elements": "O O O O O Si Si Si Si O Si Si O O O O O O O O Si Si O O Si Si O O O O Si O O Si Si O O Si O O Si Si Si Si O Si O O O O O O Si Si O O O Si O O O O O Si O O O O O Si O O Hf O Hf Hf Hf Hf O O O O O O O O O O O Hf O O O O O O O O O O O O O O Hf Hf Hf O O O O O Hf Hf Hf O O O O O Hf Hf Hf Hf Hf Hf O Hf O Hf Hf O O O O O Hf Hf O O Hf O O O O O O O O O C O O O Y Y O C Y O C O O O C Y", "tags": "0110100111100100111001010110001111000011111110111000011100000000001110012211112111212112212221211212122112122121212112121221222211221111212221121111111111111111111111", "positions_angstrom": [[1.5, 6.109, 8.812], [8.517, 3.569, 14.743], [1.09, 10.013, 11.607], [9.453, 1.032, 5.485], [4.856, 1.427, 15.639], [4.208, 8.184, 6.49], [9.647, 2.476, 6.28], [9.004, 5.876, 11.396], [2.04, 8.865, 10.984], [3.512, 9.448, 10.607], [7.207, 4.238, 9.791], [3.072, 6.487, 8.678], [7.533, 4.379, 8.181], [9.626, 5.394, 12.784], [8.498, 3.562, 5.866], [2.8, 2.696, 7.804], [7.064, 1.182, 15.644], [0.539, 3.774, 14.038], [5.044, 6.984, 12.271], [9.347, 2.106, 7.843], [7.524, 4.675, 6.595], [9.692, 4.662, 14.244], [7.769, 8.031, 7.923], [1.147, 1.427, 14.863], [6.704, 9.218, 7.953], [0.345, 7.169, 9.137], [7.696, 6.772, 11.779], [3.265, 4.152, 5.72], [8.193, 6.123, 6.21], [9.105, 8.671, 5.683], [1.121, 2.36, 13.538], [3.979, 2.869, 10.603], [9.662, 0.66, 9.959], [5.453, 2.22, 11.041], [9.963, 10.041, 5.996], [0.976, 9.902, 5.477], [5.645, 8.907, 6.768], [2.952, 1.328, 8.668], [5.498, 0.606, 11.211], [5.199, 2.883, 12.579], [6.319, 5.953, 12.109], [3.589, 6.565, 11.708], [0.576, 0.882, 10.837], [3.661, 3.455, 12.117], [9.936, 6.748, 10.401], [2.338, 2.895, 6.247], [0.328, 1.851, 12.154], [3.713, 6.609, 10.121], [6.111, 5.132, 10.643], [3.351, 7.867, 7.843], [0.69, 3.065, 6.115], [9.98, 10.101, 7.618], [4.397, 5.188, 6.358], [4.843, 10.15, 10.058], [5.903, 9.148, 9.386], [6.407, 5.062, 13.427], [5.934, 4.643, 6.155], [2.359, 10.478, 6.092], [3.961, 5.355, 7.926], [3.424, 9.337, 5.67], [2.252, 0.192, 7.724], [2.692, 1.472, 5.497], [4.458, 0.77, 8.932], [8.807, 7.499, 6.816], [10.143, 7.243, 7.68], [4.354, 6.725, 5.743], [1.211, 8.444, 9.652], [8.609, 4.538, 10.541], [6.675, 2.712, 10.11], [9.003, 0.622, 8.4], [7.481, 0.161, 7.97], [2.378, 7.629, 12.034], [3.949, 5.034, 24.094], [5.099, 3.283, 24.519], [8.178, 8.569, 20.411], [5.749, 3.563, 18.853], [0.31, 6.858, 19.348], [0.167, 10.172, 19.085], [10.349, 3.293, 24.523], [1.528, 10.312, 20.749], [4.078, 6.781, 20.73], [9.301, 3.206, 20.304], [2.657, 3.291, 24.47], [6.807, 3.444, 20.74], [5.42, 5.035, 22.705], [1.378, 1.684, 18.775], [3.779, 0.912, 18.43], [5.419, 8.536, 22.703], [10.346, 10.292, 24.518], [5.44, 10.232, 19.058], [7.904, 10.29, 24.469], [7.946, 8.54, 22.511], [5.42, 1.538, 22.7], [1.589, 5.116, 18.912], [2.655, 10.288, 24.466], [9.357, 6.806, 20.782], [9.548, 8.437, 18.849], [2.699, 1.543, 22.511], [4.08, 3.148, 20.123], [2.697, 8.542, 22.506], [6.441, 1.601, 18.972], [5.096, 10.287, 24.516], [5.094, 6.785, 24.518], [8.322, 8.929, 15.908], [5.51, 6.874, 19.316], [1.285, 10.293, 22.993], [2.871, 1.479, 20.26], [7.948, 5.039, 22.514], [10.345, 6.789, 24.519], [6.78, 8.524, 18.939], [7.903, 6.793, 24.469], [6.771, 10.286, 20.801], [6.538, 3.287, 22.994], [8.05, 1.446, 20.279], [1.288, 3.293, 22.995], [4.092, 10.292, 20.643], [6.81, 6.774, 20.894], [7.949, 1.542, 22.512], [9.304, 10.284, 20.687], [7.906, 3.29, 24.47], [3.019, 4.966, 20.351], [3.947, 8.536, 24.092], [9.198, 8.54, 24.097], [8.244, 5.065, 20.445], [6.534, 6.787, 22.994], [9.201, 5.039, 24.098], [2.653, 6.792, 24.462], [3.952, 1.536, 24.094], [1.578, 6.791, 20.898], [0.34, 3.467, 19.03], [6.536, 10.288, 22.993], [0.169, 8.542, 22.707], [1.606, 3.306, 20.826], [4.44, 5.199, 18.774], [1.552, 8.476, 18.911], [9.072, 0.172, 13.866], [9.201, 1.542, 24.098], [2.944, 8.558, 20.389], [0.171, 1.546, 22.707], [2.698, 5.037, 22.509], [1.283, 6.791, 22.99], [7.006, 5.258, 18.838], [9.056, 0.949, 18.532], [0.169, 5.041, 22.705], [5.805, 10.318, 16.897], [2.658, 2.618, 13.029], [6.38, 3.714, 16.849], [9.586, 5.275, 18.768], [3.048, 9.186, 15.863], [9.668, 5.727, 15.438], [7.739, 7.979, 16.188], [7.661, 1.592, 12.705], [4.293, 8.451, 18.807], [9.956, 3.14, 17.23], [9.421, 1.228, 16.38], [8.43, 4.756, 16.914], [2.572, 6.933, 15.625], [5.889, 0.793, 16.091], [2.413, 0.85, 16.704], [3.308, 5.025, 12.209], [8.368, 0.869, 13.265], [1.845, 1.37, 9.919], [7.146, 7.014, 16.462], [0.522, 10.41, 17.056], [2.802, 8.05, 15.748], [6.339, 3.254, 14.671]]}, "structure_after_r2SCAN": {"cell_angstrom": [10.5, 10.5, 30.0], "elements": "O O O O O Si Si Si Si O Si Si O O O O O O O O Si Si O O Si Si O O O O Si O O Si Si O O Si O O Si Si Si Si O Si O O O O O O Si Si O O O Si O O O O O Si O O O O O Si O O Hf O Hf Hf Hf Hf O O O O O O O O O O O Hf O O O O O O O O O O O O O O Hf Hf Hf O O O O O Hf Hf Hf O O O O O Hf Hf Hf Hf Hf Hf O Hf O Hf Hf O O O O O Hf Hf O O Hf O O O O O O O O O C O O O Y Y O C Y O C O O O C Y", "tags": "0110100111100100111001010110001111000011111110111000011100000000001110012211112111212112212221211212122112122121212112121221222211221111212221121111111111111111111111", "positions_angstrom": [[1.5, 6.109, 8.812], [8.881, 3.821, 14.41], [1.099, 10.03, 11.573], [9.453, 1.032, 5.485], [5.33, 1.485, 15.232], [4.208, 8.184, 6.49], [9.647, 2.476, 6.28], [9.026, 6.098, 11.29], [2.081, 8.895, 10.98], [3.562, 9.498, 10.676], [7.266, 4.314, 9.785], [3.072, 6.487, 8.678], [7.533, 4.379, 8.181], [9.839, 5.75, 12.604], [8.498, 3.562, 5.866], [2.8, 2.696, 7.804], [7.539, 1.255, 15.252], [0.874, 4.025, 13.6], [5.053, 7.048, 12.228], [9.347, 2.106, 7.843], [7.524, 4.675, 6.595], [10.057, 4.902, 13.967], [7.769, 8.031, 7.923], [1.185, 1.617, 14.612], [6.704, 9.218, 7.953], [0.406, 7.254, 9.09], [7.691, 6.948, 11.657], [3.265, 4.152, 5.72], [8.193, 6.123, 6.21], [9.105, 8.671, 5.683], [1.232, 2.497, 13.274], [4.119, 2.915, 10.463], [9.659, 0.641, 9.942], [5.569, 2.254, 10.964], [9.963, 10.041, 5.996], [0.976, 9.902, 5.477], [5.645, 8.907, 6.768], [2.952, 1.328, 8.668], [5.604, 0.644, 11.153], [5.31, 2.961, 12.464], [6.36, 6.075, 12.004], [3.605, 6.593, 11.686], [0.584, 0.879, 10.782], [3.78, 3.487, 11.978], [9.9, 6.995, 10.294], [2.338, 2.895, 6.247], [0.328, 1.935, 12.004], [3.733, 6.64, 10.101], [6.143, 5.219, 10.563], [3.351, 7.867, 7.843], [0.69, 3.065, 6.115], [9.98, 10.101, 7.618], [4.397, 5.188, 6.358], [4.876, 10.171, 10.063], [5.902, 9.142, 9.38], [6.546, 5.173, 13.286], [5.934, 4.643, 6.155], [2.359, 10.478, 6.092], [3.961, 5.355, 7.926], [3.424, 9.337, 5.67], [2.252, 0.192, 7.724], [2.692, 1.472, 5.497], [4.458, 0.77, 8.932], [8.807, 7.499, 6.816], [10.143, 7.243, 7.68], [4.354, 6.725, 5.743], [1.335, 8.489, 9.592], [8.656, 4.706, 10.509], [6.816, 2.765, 10.089], [9.003, 0.622, 8.4], [7.481, 0.161, 7.97], [2.384, 7.64, 12.009], [4.431, 5.184, 23.634], [5.581, 3.433, 24.058], [8.648, 8.704, 19.962], [6.191, 3.678, 18.475], [0.783, 6.991, 18.891], [0.638, 10.293, 18.685], [10.83, 3.443, 24.062], [2.012, 10.471, 20.294], [4.559, 6.937, 20.275], [9.758, 3.351, 19.874], [3.138, 3.441, 24.009], [7.276, 3.586, 20.299], [5.901, 5.184, 22.244], [1.87, 1.858, 18.305], [4.259, 1.075, 17.972], [5.9, 8.686, 22.242], [10.827, 10.442, 24.057], [5.921, 10.368, 18.616], [8.385, 10.44, 24.008], [8.427, 8.69, 22.05], [5.902, 1.688, 22.239], [2.051, 5.243, 18.443], [3.136, 10.438, 24.005], [9.847, 6.952, 20.332], [10.02, 8.579, 18.409], [3.18, 1.693, 22.05], [4.541, 3.293, 19.711], [3.178, 8.692, 22.045], [6.924, 1.726, 18.533], [5.578, 10.436, 24.055], [5.575, 6.934, 24.057], [8.969, 9.214, 15.736], [5.972, 7.009, 18.861], [1.766, 10.443, 22.532], [3.339, 1.632, 19.815], [8.429, 5.189, 22.053], [10.826, 6.939, 24.058], [7.251, 8.66, 18.486], [8.384, 6.943, 24.008], [7.248, 10.417, 20.34], [7.019, 3.437, 22.532], [8.528, 1.584, 19.857], [1.769, 3.443, 22.534], [4.57, 10.443, 20.181], [7.29, 6.92, 20.428], [8.43, 1.692, 22.051], [9.78, 10.41, 20.279], [8.388, 3.44, 24.009], [3.467, 5.125, 19.894], [4.428, 8.686, 23.631], [9.679, 8.689, 23.636], [8.713, 5.221, 20.005], [7.015, 6.936, 22.533], [9.682, 5.189, 23.637], [3.134, 6.941, 24.001], [4.434, 1.686, 23.633], [2.064, 6.92, 20.426], [0.781, 3.608, 18.587], [7.017, 10.438, 22.532], [0.65, 8.692, 22.246], [2.068, 3.454, 20.367], [4.894, 5.332, 18.342], [2.032, 8.615, 18.473], [8.978, -0.173, 13.078], [9.682, 1.692, 23.637], [3.429, 8.703, 19.938], [0.652, 1.695, 22.246], [3.18, 5.186, 22.048], [1.764, 6.94, 22.529], [7.455, 5.392, 18.403], [9.556, 1.097, 18.151], [0.65, 5.19, 22.244], [6.283, 10.354, 16.455], [2.784, 2.53, 12.766], [6.781, 3.802, 16.486], [10.047, 5.409, 18.352], [3.474, 9.318, 15.571], [10.165, 5.902, 15.204], [8.349, 8.258, 15.9], [7.807, 1.762, 12.48], [4.755, 8.594, 18.342], [10.341, 3.272, 16.826], [9.841, 1.326, 16.016], [8.828, 4.892, 16.554], [3.147, 7.07, 16.054], [6.361, 0.842, 15.671], [2.822, 1.026, 16.329], [3.375, 5.034, 12.141], [8.39, 0.785, 12.774], [1.861, 1.379, 9.899], [7.726, 7.279, 16.018], [1.0, 10.519, 16.678], [3.298, 8.195, 15.856], [6.724, 3.319, 14.385]]}, "run_times": ["melt and quench of 2 cells with the learned potential PET-MAD, 64 runs (166 atoms): 2,106 to 6,745 s each on 4 vCPUs (AMD EPYC, Intel Xeon).", "r²SCAN relaxation, 125 runs (166 atoms): 161 to 999 s each on 16 vCPUs (AMD EPYC, Intel Xeon).", "HSE06 single point, 4 runs (166 atoms): 435 to 1,223 s each on 16 vCPUs (AMD EPYC, Intel Xeon)."]}